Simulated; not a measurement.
{"formula": "C16H15NO3S2", "space_group": "P-1", "property": "point defect", "of": {"defect": "O vacancy", "site": ["O", "2i", 0.313, 0.5892, 0.2827]}, "method": {"name": "r²SCAN+rVV10 supercell at one k-point, searched from several starting structures in PBEsol, corrected for its size, and set against HSE06's band edges", "program": "VASP 6.6.1, with our DFT code for the band edges and the permittivity, and pydefect 0.10.1 for the correction", "known_error": "Seven anion vacancies' levels were 0.6 eV from measured ones on average; formation energies were 0.5 eV off for Schottky and Frenkel pairs, nearly all in halides, and a like calculation of neutral oxygen vacancies was 0.8 eV off."}, "notes": ["The remaining notes are on the crystal's structure and ground state.", "In a crystal of molecules, the gap in r²SCAN+rVV10 was typically 35 to 45% narrower than by G₀W₀ in our tests."], "caution": "Some of these results are doubtful; see the notes after them.", "values": {"host_band_gap_eV": 3.35, "stable_charges": [0, -1], "transition_levels": [{"charges": "0/-1", "above_valence_band_eV": 2.87, "below_conduction_band_eV": 0.48}], "formation_energy_with_fermi_level_at_valence_band_top_eV": {"0": -0.02, "-1": 2.85, "-2": 6.23}, "formation_energy_with_fermi_level_in_mid_gap_eV": -0.02, "growth_for_these_energies": {"chemical_potentials_from_elements_at_0_K_eV": {"O": -2.56}, "in_equilibrium_with": ["the phases into which the crystal would decompose, in its place", "elemental C", "solid CH₄ from the Materials Project", "solid H₂O from the Materials Project", "solid (NH₄)₂S₅ from the Materials Project", "solid (NH₄)₂S from OQMD"]}, "unpaired_electrons": {"0": 0, "-1": 1}, "capture_of_a_carrier": {"charge_before": -1, "captures": "hole", "zero_phonon_line_eV": 2.87, "relaxation_energy_eV": 1.26, "mean_phonon_energy_meV": 41, "huang_rhys_factor": 30.5, "classical_barrier_to_nonradiative_capture_eV": 0.52, "emission_peak_if_radiative_eV": 1.61, "emission_width_at_300_K_eV": 0.66}}, "structure": {"cell": {"a": 8.601, "b": 9.143, "c": 11.012, "alpha": 105.73, "beta": 92.1, "gamma": 111.53}, "sites": [["C", "2i", 0.0003, 0.1429, 0.1367], ["C", "2i", 0.077, 0.3285, 0.5622], ["C", "2i", 0.0824, 0.3418, 0.6922], ["C", "2i", 0.0838, 0.7071, 0.5193], ["C", "2i", 0.154, 0.9687, 0.852], ["C", "2i", 0.1641, 0.1563, 0.1818], ["C", "2i", 0.2247, 0.3454, 0.5083], ["C", "2i", 0.2303, 0.3688, 0.766], ["C", "2i", 0.2428, 0.8203, 0.9587], ["C", "2i", 0.292, 0.9473, 0.9064], ["C", "2i", 0.3254, 0.2574, 0.1756], ["C", "2i", 0.3409, 0.0897, 0.2846], ["C", "2i", 0.3729, 0.37, 0.5802], ["C", "2i", 0.3746, 0.3807, 0.7087], ["C", "2i", 0.3797, -0.0052, 0.3613], ["C", "2i", 0.439, 0.2148, 0.2423], ["H", "2i", 0.0302, 0.6673, 0.2639], ["H", "2i", 0.0587, 0.6507, 0.5959], ["H", "2i", 0.1484, 0.8405, 0.5656], ["H", "2i", 0.165, 0.0624, 0.8064], ["H", "2i", 0.1698, 0.665, 0.4632], ["H", "2i", 0.2237, 0.3407, 0.4088], ["H", "2i", 0.2329, 0.3802, 0.8669], ["H", "2i", 0.3196, 0.7756, 0.0062], ["H", "2i", 0.323, 0.8621, 0.3128], ["H", "2i", 0.3328, 0.0176, 0.4528], ["H", "2i", 0.4288, 0.361, 0.0362], ["H", "2i", 0.4227, 0.0219, 0.9059], ["H", "2i", 0.4247, 0.7314, 0.7442], ["H", "2i", 0.4867, 0.3813, 0.5378], ["H", "2i", 0.4837, 0.967, 0.6197], ["O", "2i", 0.1734, 0.0529, 0.2481], ["O", "2i", 0.313, 0.5892, 0.2827], ["O", "2i", 0.4665, 0.6643, 0.1068], ["N", "2i", 0.3635, 0.3777, 0.1113], ["S", "2i", 0.0274, 0.7259, 0.9417], ["S", "2i", 0.433, 0.5728, 0.1983]], "relaxed_in": "r²SCAN+rVV10", "starting_structure": "a measured one from the Crystallography Open Database"}, "ground_state": {"method": "r²SCAN+rVV10", "program": "our DFT code", "energy_above_hull_meV_per_atom": 228, "magnetic_order": "none"}, "notes_on_the_results": {"notes": ["Charges from +2 to −2 were calculated, in a supercell of 74 atoms whose images lie 8.6 Å apart. There, at one mean-value k-point, away from Γ, VASP relaxed ten defect structures with PBEsol, and then, with r²SCAN+rVV10, the best at each charge that the defect held. A relaxation stops, often at its first step in the second functional, once it is predicted to gain under 4 meV more in the first or 8 meV in the second, and that gain is counted. One that runs out of steps may have up to 50 meV left. The size correction (after Kumagai and Oba) uses a static permittivity of 2.7 to 3.9 by axis. Of three sites it is on the one that is lowest at a charge of 0, by 0.26 and 2.46 eV in PBEsol. Its other charges were started only there, and on another site its levels may differ.", "Aligned by the mean electrostatic potential, HSE06's valence-band top lies 0.34 eV below r²SCAN+rVV10's, and its conduction-band bottom 0.35 eV above r²SCAN+rVV10's, whose gap is 2.66 eV with the supercell's settings. Unless it is said below, a deep level stays put while those edges move, so its depth changes by that edge's shift.", "At a charge of 0, its nearest S (at first 1.44 Å away) moves about 0.05 Å inwards. At a charge of −1, with one unpaired electron and 48% of the atoms' spin on one N, one C and one S, its nearest S (at first 1.44 Å away) moves by under 0.05 Å on average.", "By these energies the crystal can't form from H₂, N₂ and O₂ at 1000 K and 1 bar (−0.71 eV for H, −1.03 eV for N and −1.10 eV for O), so, of the growths that its competing phases allow, the one that needs the least of those gases is taken, whether or not it is the best. These energies put the crystal 228 meV per atom above its competing phases of other formulas, so it is taken as level with them, which narrows the chemical potentials' range or fixes them.", "At a charge of −1 the defect can capture a hole from the valence-band top, which frees 2.87 eV. The atoms then move, by 5.1 amu^½ Å in mass-weighted distance, and give 1.26 eV to phonons, so the emission peaks at 1.61 eV. Of that relaxation, 0.08 eV is the correction for the cell's size, mostly for the ions' polarisation beyond it. The motion and its forces are only those within the cell. By the forces that set off that motion, the phonons' mean energy is 41 meV, and so the Huang–Rhys factor is 31. That makes the band 0.54 eV wide at half its height in the cold, and 0.66 eV at 300 K. The two states' parabolas cross 0.52 eV up, which is the classical barrier to capture without light. Any error in HSE06's gap passes into these energies. Stiff modes rule the phonons' mean energy, so the Huang–Rhys factor is a lower bound. In our tests in GaN, this method's emission peaks were 0.15 to 0.9 eV too low.", "With the Fermi level less than 0.49 eV below the conduction-band bottom its energy is below zero, so it would form until it had pushed the Fermi level back. No growth is in equilibrium with so unstable a crystal. Its own atoms' chemical potentials are on average 0.23 eV higher than those that are used, and one element's may be many times that, which would shift the formation energies, but not the levels. When neutral it costs about nothing, so it mixes freely with the host.", "The size correction reaches 2.1 eV, so the energy at a charge of −2 is less sure. HSE06 often makes so wide a gap too narrow, by a few tenths of an eV or, in the widest, by over 2 eV, so levels may lie further from one edge or both than is given, and one just inside the true gap may be missed. The edges' error also passes into the formation energies of charged states, and of those with a shallow or localised carrier.", "The remaining notes are on the crystal's structure and ground state.", "Its volume ends 7% smaller than in the measured structure from which it began. The calculation leaves out thermal and zero-point expansion."]}, "run_times": {"this_property": ["Our DFT code, r²SCAN single point, 2 runs (74 atoms): 18 s (18 k-points) and 26 s (60 k-points) on 16 vCPUs.", "Our DFT code, r²SCAN single point with band energies, 4 runs (74 atoms): from 20 s (18 k-points, bands at 15 k-points) to 56 s (18 k-points, bands at 70 k-points) on 16 vCPUs (Intel Xeon), summing to 2.3 min.", "Our DFT code, HSE06 single point with band energies (74 atoms, 12 k-points, bands at 3 k-points): 5.6 min on 32 vCPUs (Intel Xeon).", "Our DFT code, r²SCAN DFPT Γ-point phonons, permittivity and Born charges with their ground state (74 atoms, 24 k-points, further k-points of its own for the field's response): 7.0 min on 16 vCPUs (Intel Xeon).", "pydefect, finite-size charge corrections, 10 runs: 1 to 3 s each on 4 vCPUs (AMD EPYC), summing to 23 s.", "Its runs, timed or not, include those on the perfect crystal, and any on an element, but not those behind its hull of competing phases."]}}